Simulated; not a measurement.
{"formula": "NiRhIn2", "space_group": "P4/mmm", "property": "optical response and colour of a metal", "method": {"name": "r²SCAN", "program": "dft", "known_error": "In our tests on 21 metals, its reflectance near 633 nm missed the measured one by 4 percentage points in the median, but by 19 to 28 in copper, TiN and AuAl₂, and in an earlier test by 38 in VN."}, "notes": ["The spectrum is that of independent particles, without local fields or spin–orbit coupling. The free electrons' damping isn't calculated, but taken as 0.1 eV. The transitions between bands are smeared by 0.1 eV, and their lifetimes, which would smooth peaks and dips, are left out.", "A reflectance is a flat surface's at normal incidence, and the colour is that of its mirror reflection in daylight. They and ε are means over polarisations. The film is free-standing and has that mean ε, and the sunlight is AM1.5G. The sphere is far smaller than the wavelength, and a value for a range is a mean over photon energy.", "The lowest plasmon is taken as the first energy at which ε₁ rises through zero with an ε₂ under 2, or under 5 if that zero is sharp. The strongest peak of energy loss can lie far higher. Over 8 eV ε₁ often grazes zero, so the plasmon can be many eV wide, and another zero could have counted. Its energy hasn't been tested against measurement."], "values": {"unscreened_plasma_energy_of_free_electrons_eV": 5.79, "least_unscreened_plasma_energy_over_polarisations_eV": 4.5, "polarisation_of_plasmon_and_onset": "across c", "lowest_plasmon_eV": 12.1, "interband_onset_eV": null, "reflectance_percent": {"450 nm": 38, "550 nm": 44, "633 nm": 47, "650 nm": 48}, "permittivity_at_633_nm": {"ε1": -1.3, "ε2": 11}, "interband_ε2": {"0.5 eV": 47, "0.75 eV": 16, "1 eV": 11, "1.25 eV": 10, "1.5 eV": 12, "2 eV": 11, "3 eV": 8.2, "5 eV": 8.0}, "plasmonic_quality_−ε1/ε2_at_633_nm": 0.12, "colour_CIELAB": {"L*": 72, "a*": 1, "b*": 7, "C*": 7}, "sunlight_absorbed_by_an_opaque_piece_percent": 43, "daylight_through_a_10_nm_film_percent": 39, "width_of_hyperbolic_range_eV": 0.0, "absorption_of_a_small_sphere_in_water_um2_per_um3": {"400 to 700 nm": 22, "700 to 1350 nm": 8.7}, "mean_interband_ε2_from_800_to_2500_nm": 16}, "structure": {"cell": {"a": 4.532, "c": 3.1}, "sites": [["Ni", "1a", 0, 0, 0], ["Rh", "1c", 0.5, 0.5, 0], ["In", "2e", 0, 0.5, 0.5]], "relaxed_in": "r²SCAN", "starting_structure": "a calculated one from the Alexandria database"}, "ground_state": {"method": "r²SCAN", "program": "dft", "energy_above_hull_meV_per_atom": 83, "magnetic_order": "none"}, "notes_on_the_results": {"notes": ["The free electrons' plasma energy is 5.79 eV (6.3 across c and 4.5 along c). The plasmon is given for light polarised across c, where the crystal conducts best. That polarisation's ε₁ first rises through zero at 2.47 eV, but with an ε₂ of 10 that is too damped to count as a plasmon. The lowest zero that is sharp, or has little loss, is the plasmon at 12.10 eV.", "Up to 8 eV, the mean ε₂ of the transitions between bands has local peaks of 13 at 4.3 eV and 13 at 5.6 eV. For light polarised across c, the ε₂ of the transitions between bands is already over 1 at 0.3 eV, the lowest energy that is looked at, so no onset is given. A clear window, in which it stays under 1 just above the plasmon, is looked for only where the plasmon lies under 5 eV.", "At 633 nm, by axis, ε is −2.0 + 11i across c and 0.16 + 12i along c. Depending on the polarisation, it reflects 48% across c and 44% along c, a contrast of 3 points by the unrounded values.", "Between 0.5 and 5 eV, a small sphere of it in water absorbs with its most prominent peak at 3.17 eV, where its cross-section for each volume is 30 μm² per μm³ and ε is 0.99 + 7.8i for the polarisation that absorbs most. By 5 eV that cross-section has risen further, to 39. The sphere's plasmon needs ε₁ near −3.5 and a small ε₂.", "From 1.94 eV to 2.46 eV, ε₁ is negative for one polarisation and positive for another, and that is the widest of several such stretches. But to count as hyperbolic it has to be larger in size than ε₂ in both, and no such range is 0.05 eV wide. Within that stretch it comes nearest at 2.12 eV, where ε is −0.99 + 11i across c and 0.90 + 11i along c."]}, "run_times": {"this_property": ["r²SCAN single point with independent-particle optics (4 atoms, 882 k-points, 441-point k-mesh for the optics, 62 bands, k·p interpolation between the k-points): 51 s on 4 vCPUs (Intel Xeon)."]}}